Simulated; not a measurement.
{"material": "amorphous Ge₂₀Si₁₉S₄₀.₉Te₂₀.₁", "family": "chalcogenide glasses", "design": {"Ge": 20, "As": 0, "Sb": 0, "Si": 19, "Ga": 0, "chalcogens": {"S": 67, "Te": 33}}, "nominal_atomic_percent": {"Ge": 20, "Si": 19, "S": 40.87, "Te": 20.13}, "method": "A learned potential (a NEP fitted to r²SCAN-D3) cooled 16 melts of about 400 atoms from 1400 K at 0.5 K/ps in LAMMPS. The melts were cooled under 0.1 GPa, which was then released. The densities and neighbours are the potential's, at 300 K, over the 16 that stayed amorphous. The mean coordination counts an atom's neighbours, which lie within 1.18 times the sum of the covalent radii. The neighbours are counted in the same way. The rest are means over small cells, which the potential quenched faster. r²SCAN-D3 in the DFT code relaxed the atoms without spin, in a cell whose volume the potential had set, and HSE06 was run on the result. A gap lies between a cell's highest filled and lowest empty levels at Γ. The gap without tail states leaves about four orbitals per hundred atoms out of each band. The formation energy is from the elements' crystals, with no correction. The quench is many orders of magnitude faster than any real melt's, and the glass has no hydrogen or pores, so a deposited film may be denser or lighter. This composition may crystallise or unmix when it is really melted. In tests r²SCAN-D3 lowered the potential's resting cells by 20 to 75 meV/atom, so the potential's structures are approximate.", "check_against_measurements": {"summary": "This method's density was compared with 44 bulk chalcogenide glasses. It was 5% low on average and 12% low at worst, and a change between any two was off by 4.4% (root mean square). Between like glasses of one series it did no better than keeping the volume of an atom constant. The error follows the composition, for a reason that is unchecked. Ge–As–Se glasses with at most 25% Ge and at least 60% Se were 6 to 10% too light and GeS₂ 12%, while selenides with 33 to 40% Ge were within 2%, glasses with Ga within about 3%, and tellurides 0 to 5% too light. The number density is the same quantity over the known mean mass, so it has the same errors. No deposited film was compared, and nor was any gap, formation energy or coordination number.", "properties": {"density": {"bar": "met", "least_change_taken_as_resolved": "13%"}, "number density": {"bar": "met", "least_change_taken_as_resolved": "13%"}}}, "density_g_per_cm3": {"mean": 3.082, "standard_error": 0.014}, "atoms_per_nm3": {"mean": 31.649, "standard_error": 0.145}, "mean_coordination": {"mean": 2.814, "standard_error": 0.005}, "formation_energy_ev_per_atom": {"mean": -0.321, "standard_error": 0.004}, "r2scan_gap_ev": {"mean": 0.87, "standard_error": 0.079}, "r2scan_gap_without_tail_states_ev": {"mean": 1.755, "standard_error": 0.046}, "hse06_gap_ev": {"mean": 1.301, "standard_error": 0.093}, "hse06_gap_without_tail_states_ev": {"mean": 2.218, "standard_error": 0.053}, "each_glass_density_g_per_cm3": [3.149, 3.081, 3.134, 3.063, 3.046, 3.096, 2.93, 3.121, 3.09, 3.116, 3.086, 3.055, 3.087, 3.091, 3.003, 3.165], "neighbours": {"Ge": {"Ge": {"number": 0.912, "distance_angstrom": 2.553}, "Si": {"number": 0.022, "distance_angstrom": 2.441}, "S": {"number": 0.614, "distance_angstrom": 2.329}, "Te": {"number": 2.116, "distance_angstrom": 2.715}}, "Si": {"Ge": {"number": 0.023, "distance_angstrom": 2.441}, "Si": {"number": 0.062, "distance_angstrom": 2.563}, "S": {"number": 3.687, "distance_angstrom": 2.137}, "Te": {"number": 0.285, "distance_angstrom": 2.531}}, "S": {"Ge": {"number": 0.3, "distance_angstrom": 2.329}, "Si": {"number": 1.714, "distance_angstrom": 2.137}, "Te": {"number": 0.0, "distance_angstrom": 2.743}}, "Te": {"Ge": {"number": 2.102, "distance_angstrom": 2.715}, "Si": {"number": 0.269, "distance_angstrom": 2.531}, "S": {"number": 0.001, "distance_angstrom": 2.743}, "Te": {"number": 0.047, "distance_angstrom": 2.949}}}, "small_cells": {"asked": 6, "relaxed": 6, "with_hse06": 6, "whose_relaxation_ended_early": 0, "with_crystalline_order": 0}, "run_times": ["a learned potential's quench at 0.5 K/ps in LAMMPS, 4 melts to a run, 4 runs (399 to 401 atoms): 6,663 to 7,949 s each on 4 vCPUs (AMD EPYC).", "a learned potential's quench of 6 small cells in LAMMPS (80 atoms): 302 s on 4 vCPUs (AMD EPYC).", "r²SCAN-D3 relaxation, 6 runs (79 to 81 atoms): 95 to 273 s each on 16 vCPUs (AMD EPYC).", "r²SCAN-D3 single point, 6 runs (79 to 81 atoms): 10 to 16 s each on 16 vCPUs (AMD EPYC, Intel Xeon).", "HSE06 single point, 6 runs (79 to 81 atoms): 24 to 46 s each on 16 vCPUs (AMD EPYC, Intel Xeon)."]}